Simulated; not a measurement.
{"formula": "Tl2Ba2USe6", "space_group": "C2/m", "property": "orbital make-up of the electronic states", "method": {"name": "r²SCAN+rVV10, with Löwdin's projections of the states", "program": "our DFT code", "known_error": "In our tests on 61 crystals, our DFT code and VASP agreed within 0.05 eV on a centre and 1 point on a share nine times in ten, but another choice of orbitals often changes a share by 10 to 60% of itself, and typically moves a centre by 0.1 eV, or by 0.3 for an early metal's d and 0.7 for a metal's p."}, "notes": ["Our DFT code projects the states on free atoms' orbitals, made orthogonal by Löwdin's method, and our own script averages over energy, so counts and shares are approximate.", "A shell's centre is the mean energy of the middle 80% of its filled states, over all its element's atoms, and its marks are the means around their 10% and 90% points. Its count includes its share of the bonds, so a formally empty shell has one too.", "In reality the 5f states of U are much changed by spin–orbit coupling and by correlation, which are left out, so their figures are only a rough guide.", "The shares of the highest filled and the lowest empty state are means over any states that are degenerate with them. Those within 0.3 eV can differ, since a flatter band nearby can outweigh that state.", "The rest of the states lies in shells that aren't named, such as most elements' outer s, or in no orbital, as between the atoms. Most metals' empty p shells aren't projected on, so their neighbours' counts and shares take in part of that weight.", "The empty d shell of Ba is projected on for the shares, and not for the counts.", "The d shells of Ba and U are wide enough to take in part of the neighbours' states, so their weight in the filled states can be too high.", "These states are calculated without spin–orbit coupling, which would split Ba 5p, Se 4p and Tl 6p.", "The remaining notes are on the crystal's structure and ground state.", "Without spin–orbit coupling, a narrow gap in r²SCAN+rVV10 of a compound of Sb, Te, Hg or Tl can be too wide as well as too narrow.", "With spin–orbit coupling a gap in r²SCAN+rVV10 is usually too narrow, so it needn't be nearer the real one than the gap without."], "values": {"filled_shells": {"Tl 6s": {"electrons_per_atom": 1.9, "centre_eV": -4.05, "lower_mark_eV": -5.1, "upper_mark_eV": -0.4}, "Tl 6p": {"electrons_per_atom": 1.0, "centre_eV": null, "lower_mark_eV": null, "upper_mark_eV": -0.9}, "Ba 5p": {"electrons_per_atom": 6.0, "centre_eV": -12.39, "lower_mark_eV": -12.9, "upper_mark_eV": -11.2}, "U 6d": {"electrons_per_atom": 2.9, "centre_eV": null, "lower_mark_eV": null, "upper_mark_eV": -1.2}, "U 5f": {"electrons_per_atom": 2.8, "centre_eV": -0.88, "lower_mark_eV": -1.6, "upper_mark_eV": -0.2}, "Se 4p": {"electrons_per_atom": 4.6, "centre_eV": -1.46, "lower_mark_eV": -2.9, "upper_mark_eV": -0.4}}, "shares_within_0.3_eV_of_the_valence_band_top_percent": {"Se 4p": 68, "U 5f": 15, "Tl 6s": 10, "Ba 5d": 3, "Tl 6p": 1, "U 6d": 1, "the rest": 2}, "shares_within_0.3_eV_of_the_conduction_band_bottom_percent": {"U 5f": 98, "Ba 5d": 1}, "shares_of_the_highest_filled_state_percent": {"Se 4p": 45, "U 5f": 34, "Tl 6s": 18, "Tl 6p": 1, "the rest": 2}, "shares_of_the_lowest_empty_state_percent": {"U 5f": 98, "Ba 5d": 1}}, "structure": {"cell": {"a": 7.994, "b": 13.384, "c": 7.593, "beta": 110.5}, "sites": [["Tl", "4g", 0, 0.1715, 0], ["Ba", "4h", 0, 0.336, 0.5], ["U", "2c", 0, 0, 0.5], ["Se", "4i", 0.199, 0, 0.2736], ["Se", "8j", 0.2145, 0.1416, 0.7164]], "relaxed_in": "r²SCAN+rVV10", "starting_structure": "a calculated one from the Alexandria database"}, "ground_state": {"method": "r²SCAN+rVV10", "program": "our DFT code", "energy_above_hull_meV_per_atom": 81, "magnetic_order": "none"}, "notes_on_the_results": {"notes": ["Part of Tl 6p lies far down, among the s bands, which pull its lower mark down to −11.9 eV, and can pull its centre too, which comes out at −3.34 eV, so neither is given as a value.", "Part of U 6d lies far down, among the s bands, which pull its lower mark down to −11.9 eV, and can pull its centre too, which comes out at −3.69 eV, so neither is given as a value.", "Energies are from the valence-band top, and states are counted down to −12 eV, or −17 for Tl 6s, Tl 6p, Ba 5p, U 6d and Se 4p. A shell may have gaps between its marks, so its centre is a mean and needn't be a level. Weight in a distant band can pull a mark far out, and the centre too.", "The highest energy at which Ba 5p holds most of the states is −12.27 eV, with no empty range between that and the next filled states."]}, "run_times": {"this_property": ["Our DFT code, r²SCAN+rVV10 single point with density of states, 2 runs (11 atoms, 100 k-points, 648-point k-mesh for the density of states): 1.8 min each on 16 vCPUs (Intel Xeon).", "Of these, the runs added for the analysis of the shells (methods run: r²SCAN+rVV10) used 29 vCPU-minutes.", "Of these, the runs added for the analysis of the band edges (methods run: r²SCAN+rVV10) used 29 vCPU-minutes.", "A calculation may also rest on runs that weren't added for it."]}}